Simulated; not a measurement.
{"formula": "Zr4Ir7Ga6", "space_group": "Im-3m", "property": "magnetic moments under pressure", "method": {"name": "r²SCAN, from cells of slightly less and more volume with the shape and atoms relaxed, at 0 K", "program": "dft", "known_error": "In our tests of r²SCAN on three strongly magnetic metals, the net moment's fall with pressure was within 12% of the measured one in two of them, but three times too small in YFe₂, and in 29 crystals whose d ln m/d ln V was 1 or more, another meta-GGA found no magnetic order in half, and typically differed by a factor of two in the rest."}, "notes": ["The values leave out spin–orbit coupling."], "caution": "The crystal's structure or ground state is in some doubt; see the notes after the results.", "structure": {"cell": {"a": 8.179}, "sites": [["Zr", "8c", 0.25, 0.25, 0.25], ["Ir", "2a", 0, 0, 0], ["Ir", "12d", 0.25, 0, 0.5], ["Ga", "12e", 0.3078, 0, 0]], "relaxed_in": "r²SCAN", "starting_structure": "a calculated one from the Alexandria database"}, "values": {"log_moment_slope_with_log_volume": 6.94, "hydrostatic_bulk_modulus_GPa": 204}, "ground_state": {"method": "r²SCAN", "program": "dft", "energy_above_hull_meV_per_atom": 5, "magnetic_order": "ferromagnetic", "kind_of_order_is_decided_in_this_method": false}, "notes_on_the_results": {"notes": ["With 2% less and more volume (steps of 0.02 in ln V), and the shape and atoms relaxed, in the same magnetic order, the pressure changes by +4.27 and −3.89 GPa, which is a bulk modulus of 204 GPa.", "The integral of the spin density's size, which is 0.06 μB per atom, changes by −16.01% when squeezed and by +11.75% when stretched, so d ln m/d ln V is 6.94. The net moment changes by −0.126 and +0.089 μB per formula unit.", "The remaining notes are on the crystal's structure and ground state.", "The magnetic order is undecided, since the lowest states are too close to rank with confidence. DFT often gives a metal weak moments that the real one lacks, so this one's may not be real.", "The moments vanish in a run with spin–orbit coupling, so the magnetic order that is given may exist only without it."]}, "run_times": {"this_property": ["r²SCAN relaxation in a fixed cell, 3 runs (17 atoms, 7×7×7 k-mesh, spin-polarised): from 20 s (2 steps) to 26 s (3 steps) on 16 vCPUs (AMD EPYC), summing to 71 s."]}}